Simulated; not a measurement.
{"formula": "C32H32ClN4O4Ru2", "space_group": "I-4", "property": "band gap", "method": {"name": "HSE06, without phonons or spin–orbit coupling", "program": "dft", "known_error": "In our one test on a magnet of a 4d or 5d metal HSE06's gap was about 2 eV wider than the measured one, and in 44 magnetic insulators of 3d metals it missed by 0.7 eV on average."}, "notes": ["Whether the gap is direct is judged in the zone of the magnetic cell, which is twice as large as the crystal's primitive cell and folds its bands.", "The remaining notes are on the crystal's structure and ground state.", "r²SCAN+rVV10 can choose the wrong magnetic order, or give one to a crystal that really has none."], "caution": "The crystal's structure or ground state is in some doubt; see the notes after the results.", "structure": {"cell": {"a": 13.975, "c": 7.362}, "sites": [["N", "8g", 0.0564, 0.1345, 0.3543], ["H", "8g", -0.0084, 0.7656, 0.9775], ["H", "8g", -0.0061, 0.5882, -0.0578], ["H", "8g", 0.0026, 0.3505, 0.5526], ["H", "8g", 0.0769, 0.1718, 0.243], ["H", "8g", 0.1223, 0.7541, 0.5969], ["H", "8g", 0.1402, 0.8531, 1.0309], ["H", "8g", 0.1487, 0.697, 0.3889], ["H", "8g", 0.1474, 0.3103, 0.9032], ["Ru", "4e", 0, 0, 0.3448], ["C", "8g", 0.0585, 0.7264, 0.9827], ["C", "8g", 0.06, 0.6277, -0.0391], ["C", "8g", 0.0779, 0.1749, 0.5092], ["C", "8g", 0.0796, 0.353, 0.5364], ["C", "8g", 0.1301, 0.2678, 0.5141], ["C", "8g", 0.1433, 0.7765, 1.0075], ["C", "8g", 0.1773, 0.7141, 0.5239], ["C", "8g", 0.2299, 0.2684, 0.4928], ["O", "8g", 0.0568, 0.1345, 0.6606], ["Cl", "2a", 0, 0, 0]], "relaxed_in": "r²SCAN+rVV10", "starting_structure": "a measured one from the Crystallography Open Database"}, "values": {"band_gap_eV": 2.3, "gap_type": "direct", "least_direct_gap_eV": 2.3}, "ground_state": {"method": "r²SCAN+rVV10", "program": "dft", "energy_above_hull_meV_per_atom": 165, "band_gap_eV": 1.31, "magnetic_order": "antiferromagnetic"}, "notes_on_the_results": {"notes": ["The remaining notes are on the crystal's structure and ground state.", "The ground state leaves out spin–orbit coupling, which is strong on Ru, and can change or remove the moments, and with them the order and any gap."]}, "run_times": {"this_property": ["HSE06 single point with band energies (150 atoms, 6 k-points, bands at 2 k-points, spin-polarised): 3.8 min on 32 vCPUs (AMD EPYC)."]}}